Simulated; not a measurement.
{"formula": "CsCrPuO6", "space_group": "Imma", "property": "relaxed structure and formation energy", "method": {"name": "r²SCAN", "program": "dft", "known_error": "On compounds of Pa to Cm in our tests, with or without rVV10, it missed over 50 measured formation enthalpies by 0.07 to 0.08 eV per atom and 147 volumes by 2.2% on average."}, "notes": ["A learned potential took the relaxation's first steps, and DFT finished it. No distortion of lower symmetry was looked for, except any that an order of spins or orbitals brings, so the crystal may be unstable against one.", "The values with spin–orbit coupling rest on a further run, with no atom moved and the spins started along c. All the others leave it out. With Pa to Cm we haven't tested the coupling's effect on the formation energy against measurement, and it can differ much between functionals and between programs.", "The hull is built from a list of measured and predicted phases of these elements, in the same method. Most of those were relaxed by a learned potential and then loosely by DFT, which in a few left the potential's cell as it was.", "In our tests the cohesive energies of 22 transition metals missed by 0.4 eV per atom on average, and a compound carries its elements' errors in proportion.", "In our tests the cohesive energies of Th to Cm missed by up to 1 eV per atom.", "The density takes Pu's mass number as 244.", "A label such as O1 counts that element's sites, in the structure's order.", "Our list of phases has no other structure of this formula, so none was compared.", "A partly filled 5f shell has several states in r²SCAN, and a calculation can end in one that is up to 0.1 eV per atom above the lowest, with another gap and another ranking of the magnetic orders.", "The moments on plutonium are the spins alone, without the orbital moment, which opposes the spin and is usually as large or larger. The real moments on plutonium, and their order, may be quite different, or they may vanish.", "Plutonium has no stable isotope, so this crystal is radioactive.", "Without a U, r²SCAN can turn an insulating oxide or halide with moments into a metal.", "r²SCAN can give a metal moments that are too large, or that the real one lacks, and can choose the wrong order."], "caution": "Some of these results are doubtful; see the notes after them.", "values": {"formation_energy_eV_per_atom": -2.267, "energy_above_hull_meV_per_atom": 179, "cohesive_energy_eV_per_atom": 4.98, "band_gap_eV": 0.0, "states_at_fermi_level_per_eV_per_atom": 0.1, "unenhanced_sommerfeld_coefficient_mJ_per_K2_per_mol_of_atoms": 0.24, "density_g_per_cm3": 6.31, "volume_Å3_per_atom": 15.35, "magnetic_order": "ferromagnetic", "kind_of_order_is_decided_in_this_method": true, "net_moment_μB_per_formula_unit": 3.0, "formation_energy_with_spin_orbit_eV_per_atom": -2.336, "band_gap_with_spin_orbit_eV": 0.0, "states_at_fermi_level_with_spin_orbit_per_eV_per_atom": 0.15, "dimensions_of_bonding": 3, "is_polar": false, "nearest_neighbours_Å": {"Cr–O": 1.79, "Pu–O": 1.95, "Cs–O": 3.15}, "neighbours": {"Cs": "12 O at 3.15 to 3.48 Å [6 more O at 3.95 to 4.00 Å]", "Cr": "6 O (2 at 1.79 and 4 at 1.94 Å) [CrO₆ octahedron]", "Pu": "6 O (4 at 1.95 and 2 at 2.11 Å) [PuO₆ octahedron]", "O1": "2 Cr at 1.79 Å (151° apart) and 1 Cs at 3.29 Å", "O2": "2 Pu at 2.11 Å (133° apart) and 3 Cs (1 at 3.15 and 2 at 3.48 Å)", "O3": "1 Cr at 1.94 Å, 1 Pu at 1.95 Å and 2 Cs at 3.24 and 3.47 Å"}, "shortest_distances_of_other_pairs_Å": {"Cr–Cr": 3.46, "Cr–Pu": 3.66, "Pu–Pu": 3.88}, "lowest_mixture_of_other_formulas": [{"formula": "Cs2Cr2O7", "space_group": "C2/c", "share_of_atoms": 0.611, "formation_energy_eV_per_atom": -2.046, "structure_is_by_analogy": true}, {"formula": "PuO2", "space_group": "Fm-3m", "share_of_atoms": 0.333, "formation_energy_eV_per_atom": -3.581, "structure_is_from": "the Materials Project"}, {"formula": "O2", "space_group": "C2/m", "share_of_atoms": 0.056, "formation_energy_eV_per_atom": -0.028, "structure_is_from": "the Materials Project"}], "energy_above_that_mixture_meV_per_atom": 179}, "structure": {"cell": {"a": 6.929, "b": 7.752, "c": 10.286}, "sites": [["Cs", "4e", 0, 0.25, 0.6127], ["Cr", "4c", 0.25, 0.25, 0.25], ["Pu", "4a", 0, 0, 0], ["O", "4e", 0, 0.25, 0.2929], ["O", "4e", 0, 0.25, 0.9188], ["O", "16j", 0.2009, 0.071, 0.1222]], "relaxed_in": "r²SCAN", "before_relaxation": {"source": "a calculated one from the Alexandria database", "space_group": "Imma", "cell": {"a": 7.083, "b": 7.836, "c": 10.486}, "sites": [["Cs", "4e", 0, 0.25, 0.6162], ["Cr", "4c", 0.25, 0.25, 0.25], ["Pu", "4a", 0, 0, 0], ["O", "4e", 0, 0.25, 0.2947], ["O", "4e", 0, 0.25, 0.922], ["O", "16j", 0.1979, 0.0685, 0.1217]]}}, "notes_on_the_results": {"notes": ["The states at the Fermi level are averaged over about 0.1 eV. Its bands overlap so little that this average may be what gives it most of them, so they and the Sommerfeld coefficient are only rough.", "Through its 6 O, Cr shares corners with 2 Cr (Cr–O–Cr 151°) and 4 Pu. Through its 6 O, Pu shares corners with 4 Cr and 2 Pu (Pu–O–Pu 133°). That count leaves out Cs.", "The formation energy is relative to bcc Cs, antiferromagnetic bcc Cr, distorted δ-Pu (not its usual form, antiferromagnetic in r²SCAN, unlike the real metal) and O₂ molecules.", "Any gap is under 0.05 eV, as the valence and conduction bands touch or nearly do. r²SCAN puts the filled 5f levels of plutonium too high and the empty ones too low, which can close a gap, and then makes its magnetic order unreliable.", "With spin–orbit coupling it has no gap, as the valence and conduction bands, of both spins together, overlap by at least 0.03 eV. Without it there is none, as they overlap by at least 0.02 eV. The two overlaps come from different k-points, so a change in them needn't all be the coupling's."]}, "run_times": {"relaxation_and_ground_state": ["The learned potential PET-OMat, first guess at the structure, which DFT may not use (18 atoms): 11 s on 4 vCPUs (Intel Xeon).", "r²SCAN single point, 7 runs (18 atoms): from 25 s (72 k-points, light settings) to 93 s (4×4×4 k-mesh, spin-polarised, light settings) on 4 vCPUs (Intel Xeon), summing to 7.4 min.", "r²SCAN single point, 32 runs (spin-polarised): from 18 s (18 atoms, 108 k-points, light settings) to 3.7 min (36 atoms, 48 k-points, light settings) on 16 vCPUs, summing to 40 min.", "r²SCAN relaxation, 6 runs (spin-polarised): from 32 s (18 atoms, 144 k-points, 2 steps) to 15 min (36 atoms, 72 k-points, 12 steps) on 16 vCPUs, summing to 25 min.", "r²SCAN single point with band energies, 4 runs (18 atoms, 384 k-points, spin-polarised): from 54 s (bands at 22 k-points) to 1.7 min (bands at 152 k-points) on 16 vCPUs (Intel Xeon), summing to 4.9 min.", "r²SCAN single point with density of states (18 atoms, 75 k-points, 600-point k-mesh for the density of states, spin-polarised): 39 s on 16 vCPUs (Intel Xeon).", "r²SCAN+SOC single point with density of states (18 atoms, 75 k-points, 600-point k-mesh for the density of states): 3.8 min on 16 vCPUs (Intel Xeon).", "r²SCAN+SOC single point with band energies (18 atoms, 75 k-points, bands at 17 k-points): 2.2 min on 16 vCPUs (Intel Xeon).", "Together these used 21 vCPU-hours."]}}